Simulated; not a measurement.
{"formula": "Cd2Re2O7", "space_group": "Fd-3m", "property": "magnetic ground state among collinear orders", "method": {"name": "r²SCAN", "program": "dft", "known_error": "On oxides and halides that come out as metals without a U in our tests, it told rightly whether a magnet has a net moment or is an antiferromagnet in 25 of 44, and gave moments to 32 of 38 that have no magnetic order. Its competing phases and elements may have used any of our builds. Put on one zero, their energies agreed within 0.13 meV per atom in nine of ten, but about one magnetic run in fifty ended in another state."}, "notes": ["The moments are spins alone, and a site's is that within a sphere whose radius is about 0.4 of its atom's shortest bond. That holds only a third to three quarters of a 4d or 5d ion's spin.", "A label such as O2 counts that element's sites, in the structure's order.", "The values with spin–orbit coupling rest on a further run, with no atom moved and the spins started along c. All the others leave it out.", "Without a U, r²SCAN can turn an insulating oxide or halide with moments into a metal.", "The magnetic orders were compared without spin–orbit coupling, which is strong on Re, and can change which is lowest.", "r²SCAN can give a metal moments that are too large, or that the real one lacks, and can choose the wrong order."], "caution": "Some of these results are doubtful; see the notes after them.", "values": {"magnetic_order": "antiferromagnetic", "kind_of_order_is_decided_in_this_method": true, "net_moment_μB_per_formula_unit": 0.0, "site_moments_μB": {"Re": [0.9, -0.9, 0.64, -0.64], "O2": [0.07, -0.07, 0.02, -0.02]}, "with_spin_orbit": {"sizes_of_spin_moments_μB": {"Re": {"from": 0.6, "to": 0.86}}}, "without_it_on_the_same_k_points": {"sizes_of_spin_moments_μB": {"Re": {"from": 0.64, "to": 0.9}}}, "list_of_orders": [{"order": "parallel spins", "energy_meV_per_magnetic_atom": 0}, {"order": "the ground state's order (spins opposed in 1/4 of the Re–Re pairs at 3.62 Å and half at 6.26 Å)", "energy_meV_per_magnetic_atom": 4.2}, {"order": "spins opposed in 1/3 of the Re–Re pairs at 3.62 Å and 2/3 at 6.26 Å", "energy_meV_per_magnetic_atom": 24}, {"order": "spins opposed in 2/3 of the Re–Re pairs at 3.62 Å and 1/3 at 6.26 Å", "energy_meV_per_magnetic_atom": 76}]}, "structure": {"origin_choice": 2, "cell": {"a": 10.232}, "sites": [["Cd", "16c", 0, 0, 0], ["Re", "16d", 0.5, 0.5, 0.5], ["O", "8a", 0.125, 0.125, 0.125], ["O", "48f", 0.4319, 0.125, 0.125]], "relaxed_in": "r²SCAN", "starting_structure": "a measured one from the Crystallography Open Database"}, "ground_state": {"method": "r²SCAN", "program": "dft", "energy_above_hull_meV_per_atom": 0}, "notes_on_the_results": {"notes": ["By their coarse meshes of k-points, the list's energies can be several meV off.", "Spins are opposed in 1/4 of the Re–Re pairs at 3.62 Å. The spins form (111) layers 3.0 Å apart, two up and two down.", "This is the lowest state found from six collinear starts. The list's distances and energies, per Re, are from rougher runs with fewer k-points, on the structure relaxed from parallel spins. With the two compared states relaxed and with the full k-points, this state lies 4.4 meV per Re below parallel spins. The list leaves out further states, from +86 up.", "The Re ions lie on a symmetry axis and, by a rough count from the net moment, may have their d level partly filled, and no run started from a Jahn–Teller distortion that alternates from ion to ion. So r²SCAN could have missed a gap that needs such a distortion, or an order of the orbitals or charges.", "In its magnetic order, a distortion shifts atoms by up to 0.05 Å, which is averaged out in the structure that is given. Before that averaging, 3/4 of Re has 6 O (4 at 1.94 and 2 at 1.95 Å) and 1/4 has 6 O (3 at 1.92 and 3 at 1.93 Å)."]}}